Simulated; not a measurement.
{"formula": "MgInGa6", "space_group": "Pmm2", "property": "electric field gradients and quadrupole couplings", "method": {"name": "r²SCAN", "program": "dft", "known_error": "In our tests on 74 crystals, 83 quadrupole couplings of various elements lay typically 10% from the measured ones, and within 25% four times in five, though small ones can be far off."}, "notes": ["The gradients are for atoms at rest. Vzz is the tensor's principal value of largest size. A coupling is the size of eQVzz/h, for the isotope's tabulated quadrupole moment Q (Stone, IAEA, INDC(NDS)-0833, 2021). A site's number counts its element's sites in the structure's order.", "Spin–orbit coupling is left out, which can move the gradients at and beside In. In our tests it moved some heavy elements' by next to nothing, and Bi's in Bi₂Se₃ by over half."], "caution": "Some of these results are doubtful; see the notes after them.", "values": {"sites": {"Mg": {"Vzz_1e21_V_per_m2": 1.05, "asymmetry": 0.27, "isotope": "25Mg", "quadrupole_coupling_size_MHz": 5.06, "highest_NQR_line_MHz": 1.5}, "In": {"Vzz_1e21_V_per_m2": 5.35, "asymmetry": 0.04, "isotope": "115In", "quadrupole_coupling_size_MHz": 99.9, "highest_NQR_line_MHz": 16.6}, "Ga1": {"Vzz_1e21_V_per_m2": -1.4, "asymmetry": 0.1, "Vzz_axis": "along a", "isotope": "69Ga", "quadrupole_coupling_size_MHz": 5.79, "highest_NQR_line_MHz": 2.9}, "Ga2": {"Vzz_1e21_V_per_m2": 2.53, "asymmetry": 0.24, "Vzz_axis": "along b", "isotope": "69Ga", "quadrupole_coupling_size_MHz": 10.5, "highest_NQR_line_MHz": 5.29}, "Ga3": {"Vzz_1e21_V_per_m2": -2.35, "asymmetry": 0.9, "Vzz_axis": "at 33° to its shortest bond (to Ga)", "isotope": "69Ga", "quadrupole_coupling_size_MHz": 9.71, "highest_NQR_line_MHz": 5.47}, "Ga4": {"Vzz_1e21_V_per_m2": -1.28, "asymmetry": 0.06, "Vzz_axis": "towards a neighbouring Ga", "isotope": "69Ga", "quadrupole_coupling_size_MHz": 5.31, "highest_NQR_line_MHz": 2.66}}}, "structure": {"cell": {"a": 3.979, "b": 6.219, "c": 6.387}, "sites": [["Mg", "1a", 0, 0, 0], ["In", "1d", 0.5, 0.5, 0.1042], ["Ga", "1b", 0, 0.5, 0.7695], ["Ga", "1c", 0.5, 0, 0.3273], ["Ga", "2g", 0, 0.2843, 0.3979], ["Ga", "2h", 0.5, 0.2095, 0.7084]], "relaxed_in": "r²SCAN", "starting_structure": "a calculated one from the Alexandria database"}, "ground_state": {"method": "r²SCAN", "program": "dft", "energy_above_hull_meV_per_atom": 95, "magnetic_order": "none"}, "notes_on_the_results": {"notes": ["By Löwdin's projections, Ga1's p orbital along the axis of Vzz holds 0.70 electrons, and the two across it 0.71 each on average; Ga2's p orbital along the axis of Vzz holds 0.67 electrons, and the two across it 0.79 each on average; Ga3's p orbital along the axis of Vzz holds 0.70 electrons, and the two across it 0.62 each on average. These counts move charge from anions to cations, so they compare only between sites with like neighbours, and to about 0.03 electron. In our tests an imbalance of under 0.2 electron followed the gradient poorly.", "At Mg and In, a coarser mesh of k-points may change the gradient by up to a quarter, or by 0.04 × 10²¹ V/m² where it is small.", "Where the asymmetry is near 1, Vzz's sign and axis say little.", "The remaining notes are on the crystal's structure and ground state.", "The crystal's relaxation moved far from the starting structure."]}, "run_times": {"this_property": ["r²SCAN single point with electric field gradients, 2 runs (8 atoms): 12 s (1,176 k-points) and 39 s (2,430 k-points) on 16 vCPUs.", "r²SCAN single point (8 atoms, 540 k-points): 49 s on 4 vCPUs (Intel Xeon).", "Together these used 17 vCPU-minutes."]}}